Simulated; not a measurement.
{"formula": "TiV2Sn", "space_group": "Ama2", "property": "band gap", "method": {"name": "HSE06, without phonons or spin–orbit coupling", "program": "dft", "known_error": "In our tests HSE06 closed several narrow gaps, of up to 0.3 eV, and an optical one of 0.75 eV. A zero can also be false where the real crystal has a lower symmetry."}, "notes": ["The remaining notes are on the crystal's structure and ground state.", "r²SCAN can give a metal moments that are too large, or that the real one lacks, and can choose the wrong order.", "r²SCAN's large moments on V made several metals' volumes over 5% too large in our tests."], "caution": "The crystal's structure or ground state is in some doubt; see the notes after the results.", "values": {"band_gap_eV": 0.0}, "structure": {"cell": {"a": 5.075, "b": 7.208, "c": 7.24}, "sites": [["Ti", "4b", 0.25, 0.125, 0], ["V", "4a", 0, 0, 0.3684], ["V", "4b", 0.25, 0.375, 0.2521], ["Sn", "4b", 0.25, 0.2445, 0.6225]], "relaxed_in": "r²SCAN", "starting_structure": "a calculated one from the Open Quantum Materials Database"}, "ground_state": {"method": "r²SCAN", "program": "dft", "energy_above_hull_meV_per_atom": 121, "band_gap_eV": 0.0, "band_gap_with_spin_orbit_eV": 0.0, "magnetic_order": "antiferromagnetic"}, "notes_on_the_results": {"notes": ["The bands touch, cross or nearly do, so any gap is under 0.05 eV.", "The band edges aren't followed once the gap has closed, so how far the bands overlap or have crossed is unknown.", "The remaining notes are on the crystal's structure and ground state.", "The crystal lies 121 meV per atom above another structure of this formula, one from our own calculations in space group Fm-3m.", "In its magnetic order, a distortion strains the crystal by up to 1.9% and shifts atoms by up to 0.06 Å, which is averaged out in the structure that is given."]}, "run_times": {"this_property": ["HSE06 single point with band energies (16 atoms, 54 k-points, bands at 14 k-points, spin-polarised): 3.6 min on 16 vCPUs (AMD EPYC).", "HSE06 single point (16 atoms, 54 k-points, spin-polarised): 2.9 min on 16 vCPUs (AMD EPYC).", "Together these used 1.7 vCPU-hours."]}}